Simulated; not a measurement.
{"defect": "interstitial In", "place": "5.3 Å into the amorphous Al₂O₃ from interface 2, amorphous InGaZnO₄ over amorphous Al₂O₃", "stack": "amorphous Al₂O₃ on amorphous InGaZnO₄", "series": ["interstitial In in a stack of amorphous Al₂O₃ on amorphous InGaZnO₄, by its depth at interface 1, amorphous InGaZnO₄ under amorphous Al₂O₃"], "model": "The clean cell has 270 atoms and is 11.0 × 11.0 Å in the plane. It repeats 14 Å of amorphous InGaZnO₄ and 11 Å of amorphous Al₂O₃, with no vacuum. The periodic stack has 14 Å of amorphous InGaZnO₄ and 11 Å of amorphous Al₂O₃, with two abrupt interfaces and no hydrogen. Both glasses were melted and quenched together, with walls to keep their cations from mixing, on the learned potential NEP89, and then annealed on the learned potential PET-MAD, while a restraint kept the layers from polarising along the normal. This one was chosen from 8 that r²SCAN relaxed, by their energies, gaps, built-in fields and odd coordinations. r²SCAN aged it by keeping whichever of 630 local disturbances lowered it, and relaxed its atoms and its period at a fixed area. The disorder of so small a cell leaves a built-in field of about 0.4 V/nm in the amorphous InGaZnO₄, in r²SCAN. It is one model of many possible local structures.", "method": "Plane-wave PAW DFT in our DFT code, with waves that fade out about a cutoff of 510 eV and end at 561, the one k-point (¼, ¼, ¼) and 0.01 eV of Gaussian smearing. The meta-GGA r²SCAN and the screened hybrid HSE06 each relaxed all the atoms, at a fixed lattice. The learned potential PET-MAD, which knows no charge, relaxed 101 starts near this site and proposed 32 forms. Rough neutral single points, and then the relaxed states' orbitals, suggested which charges could be stable with the Fermi level between about 0.1 and 4.2 eV on HSE06's scale below. No charge past ±4 was tried, nor past ±2 in a cell that differs from the clean one only by an O atom or an added H. r²SCAN relaxed the likeliest forms, and some that were built by rule, with the charge +3, +2, +1 or 0. In each charge that it held, it also relaxed any new form among the lowest two that another learned potential found from those forms and 32 or more distortions. That search had two rounds, whose starts and forms are counted together, repeats included. The second had more and other distortions, and handed up to twice as many forms to r²SCAN. HSE06 relaxed the lowest of them and further starts, with the charge +3, +2 or +1. Each charge's lowest state was then solved again, in every functional, with a free spin and a search for lower electronic states. A charge counts only if it stays at the defect. Its periodic images are removed by this study's own solution of Komsa and Pasquarello's model, with a Gaussian charge and a fitted dipole between layers of calculated permittivity, lined up at the far atoms. As a check, HSE06 relaxed each state again in a cell of twice the area, without that search. A layer's band edges are calculated apart, in the same functional on a k-mesh, and lined up by the potential at its inner atoms. They are the bulk material's, and lack a thin layer's confinement, though a monolayer's are those of the lone sheet. A crystal's have r²SCAN's shift from spin–orbit coupling, which nothing else has, and a glass's lie in the tails of its bands. No energy has vibrations or temperature.", "known_errors": "Against 10 measured levels of dangling bonds at Si and SiC under SiO₂, HSE06 was 0.58 eV off on average (28% of the gap). That failed our check, as it did no better between like cases than predicting no change. On Si its +1/0 levels were on average 0.31 eV too low (28%), and its 0/−1 levels 0.13 eV too high (12%). On SiC those of a C adatom over a second-layer C, which may not be the measured centre, were 2.01 eV too high (62%). Against 46 measured levels of main-group defects in bulk crystals, placed in the middle of such stacks' channels, HSE06 gave a value for 43, and was 0.13 eV off on average (7% of the gap). That missed our marks, but beat predicting no change between like cases. Against 24 measured levels of transition metals placed likewise, HSE06 was 0.18 eV off on average (13% of the gap). That passed our check. Against 9 measured levels in insulators, which are less surely assigned, HSE06 gave a value for 7, and was 0.54 eV off on average (8% of the insulator's calculated gap), mostly too low. That missed our marks, but beat predicting no change between like cases. Against 36 measured valence offsets at insulators, HSE06 was 0.73 eV off on average (36% of their size), mostly too low. That missed our marks, but beat predicting no change between like cases. HSE06's isotropic hyperfine couplings were a median of 22% from 9 measured ones. That missed our marks, but beat predicting no change between like cases. This stack's HSE06 barrier for holes from amorphous InGaZnO₄ into amorphous Al₂O₃, as a mean over its interfaces, is 1.21 eV (127%) under one laboratory's measurement, and has the opposite sign, so which side's band edge is the higher is probably wrong here. A 4×4 k-mesh moved r²SCAN's formation energies of seven defects by up to 0.03 eV (about 1%) in a stack on Si that is 12 Å wide, and a Si vacancy's by 0.18 eV (about 5%) in one of 11 Å. The search for forms had one round unless the method says two, and it can miss a lower one, above all in a glass. After one round, a harder search put some charge over 0.1 eV lower in r²SCAN in 18 of 70 random defects, by 0.55 eV on average (19% of those formation energies) and up to 1.3. After two, a third round did so in 8 of 50 others, by 0.47 eV on average (23% of those formation energies) and up to 1.0. A state with fewer than two unpaired electrons had our DFT code's light search for lower electronic states, and its standard one lowered none of 180 such states. In 139 defects, VASP's r²SCAN levels on the same structures differed by 0.02 eV on average (0.8% of the first layer's HSE06 gap).", "notes": ["The defect may have further levels in its own layer's wider gap, since a charge whose orbital lies in the bands of amorphous InGaZnO₄ can't be kept on it here.", "In HSE06 the valence band of amorphous Al₂O₃ reaches into the gap of amorphous InGaZnO₄, to 0.32 eV, so a level or a Fermi level under that lies in that band.", "At a level outside the gap of amorphous InGaZnO₄, one of the two charges would in time give its carrier to those bands. It stays at the defect here, since this thin cell's gap is wider or its own atoms hold it.", "In the cell of twice the area, the stack rearranged far from the defect in charge +3, so that gives no check."], "conventions": "Edges, levels and orbitals count from each functional's own valence edge of amorphous InGaZnO₄, where that layer comes nearest to the defect. A formation energy has the Fermi level there, and exchanges atoms with tetragonal In. A solid element has its r²SCAN structure, a dense k-mesh, and no spin unless it's Cr, Mn, Fe, Co or Ni. A hybrid's energy for a metal is a doubtful zero, as the program often warned there of an unstable state, and its search lowered Co and Ni by 0.1 to 0.3 eV an atom. Atoms keep their numbers in the clean stack. The near atoms' places count from the defect's centre, with z across the layers. Each is at its periodic image nearest that, so a bond may cross the cell's edge. An IAO charge is an atom's charge in our DFT code's intrinsic atomic orbitals. A distortion includes any shift of whole layers against each other, which so small a cell can exaggerate.", "band_edges_eV": {"HSE06": {"amorphous InGaZnO₄": {"valence": 0.0, "conduction": 2.62}, "amorphous Al₂O₃": {"valence": 0.32, "conduction": 5.75}}, "HISS": {"amorphous InGaZnO₄": {"valence": 0.0, "conduction": 3.55}, "amorphous Al₂O₃": {"valence": 0.25, "conduction": 6.76}}, "TASK": {"amorphous InGaZnO₄": {"valence": 0.0, "conduction": 2.47}, "amorphous Al₂O₃": {"valence": 0.22, "conduction": 6.34}}, "r²SCAN": {"amorphous InGaZnO₄": {"valence": 0.0, "conduction": 1.51}, "amorphous Al₂O₃": {"valence": 0.29, "conduction": 4.66}}}, "lowest held charges as the Fermi level rises through the gap of amorphous InGaZnO₄": {"HSE06": ["+3"], "HISS": ["+3"], "TASK": ["+3"], "r²SCAN": ["+3"]}, "charge_transition_levels": [{"charges": "+3/+2", "eV": {"HSE06": 3.58, "HISS": 4.21, "TASK": 2.91, "r²SCAN": 2.68}, "against amorphous InGaZnO₄": {"over the conduction edge": ["HSE06", "HISS", "TASK", "r²SCAN"]}, "in_HSE06": {"both_charges_can_be_the_lowest": false, "note": "The two charges differ in their bonds, so the distortion and any relaxation energy include that rebonding, which may have a barrier.", "from the edges of amorphous InGaZnO₄, eV": {"over_valence": 3.58, "under_conduction": -0.95}, "from the edges of amorphous Al₂O₃, eV": {"over_valence": 3.26, "under_conduction": 2.18}, "at the fixed atoms of charge +2": {"vertical_level_eV": 1.72, "relaxation_energy_eV": 1.85}}}, {"charges": "+3/+1", "eV": {"HSE06": 3.35, "HISS": 4.02, "TASK": 2.63, "r²SCAN": 2.47}, "against amorphous InGaZnO₄": {"over the conduction edge": ["HSE06", "HISS", "TASK", "r²SCAN"]}, "in_HSE06": {"both_charges_can_be_the_lowest": true, "note": "The two charges differ in their bonds, so the distortion and any relaxation energy include that rebonding, which may have a barrier.", "from the edges of amorphous InGaZnO₄, eV": {"over_valence": 3.35, "under_conduction": -0.72}, "from the edges of amorphous Al₂O₃, eV": {"over_valence": 3.03, "under_conduction": 2.41}}}, {"charges": "+2/+1", "eV": {"HSE06": 3.12, "HISS": 3.84, "TASK": 2.35, "r²SCAN": 2.26}, "against amorphous InGaZnO₄": {"over the conduction edge": ["HSE06", "HISS", "r²SCAN"], "in the gap": ["TASK"]}, "in_HSE06": {"both_charges_can_be_the_lowest": false, "mass_weighted_distortion_angstrom_root_u": 7.2, "note": "The two charges differ in their bonds, so the distortion and any relaxation energy include that rebonding, which may have a barrier.", "from the edges of amorphous InGaZnO₄, eV": {"over_valence": 3.12, "under_conduction": -0.5}, "from the edges of amorphous Al₂O₃, eV": {"over_valence": 2.8, "under_conduction": 2.63}, "at the fixed atoms of charge +1": {"vertical_level_eV": 1.5, "relaxation_energy_eV": 1.61}, "eV in a cell of twice the area": 3.03}}], "U = E(q+1) + E(q−1) − 2E(q), in eV, by q": {"+2": {"HSE06": -0.46, "HISS": -0.37, "TASK": -0.55, "r²SCAN": -0.43}}, "charge_states": [{"charge": "+3", "formation_energy_eV": {"HSE06": -7.42, "HISS": -9.29, "r²SCAN": -5.09}, "in_HSE06": {"net_spin_moment_mu_B": 0, "atoms": [{"atom": "In271", "bonds_angstrom": {"O251": 1.986, "O107": 2.03, "O212": 2.037, "O220": 2.164, "O201": 2.463}, "iao_charge": 1.36}, {"atom": "Ga9", "bonds_angstrom": {"O128": 1.848, "O93": 1.883, "O89": 2.019, "O96": 2.054, "O92": 2.093}, "iao_charge": 1.06, "iao_charge_in_the_clean_stack": 1.07}, {"atom": "O97", "bonds_angstrom": {"Al165": 1.796, "Al187": 1.835, "Al170": 1.838}, "bond_angles_degrees": [107.0, 117.0, 117.8], "iao_charge": -0.89, "iao_charge_in_the_clean_stack": -0.84}, {"atom": "In39", "bonds_angstrom": {"O218": 2.035, "O102": 2.052, "O70": 2.086, "O261": 2.18, "O117": 2.492}, "iao_charge": 1.26, "iao_charge_in_the_clean_stack": 1.25}, {"atom": "O72", "bonds_angstrom": {"Ga1": 1.84, "Ga2": 1.866, "In21": 2.377}, "bond_angles_degrees": [111.0, 115.3, 117.2], "iao_charge": -0.8, "iao_charge_in_the_clean_stack": -0.8}, {"atom": "Zn46", "bonds_angstrom": {"O114": 1.945, "O65": 1.972, "O77": 2.224, "O92": 2.246}, "bond_angles_degrees": [82.6, 93.2, 112.3, 118.6, 120.6, 121.6], "iao_charge": 1.55, "iao_charge_in_the_clean_stack": 1.54}, {"atom": "O136", "bonds_angstrom": {"Al185": 1.755, "Al143": 1.835, "Zn55": 1.976}, "bond_angles_degrees": [113.3, 115.9, 120.7], "iao_charge": -1.02, "iao_charge_in_the_clean_stack": -1.06}, {"atom": "O124", "bonds_angstrom": {"Al173": 1.729, "Al190": 1.824, "Al144": 1.919}, "bond_angles_degrees": [93.4, 97.2, 125.5], "iao_charge": -0.91, "iao_charge_in_the_clean_stack": -0.91}], "new_bonds_angstrom": {"Ga9–O96": 2.05, "In21–O72": 2.38, "In39–O117": 2.49, "Zn46–O77": 2.22, "O107–In271": 2.03, "O124–Al144": 1.92, "Al162–O239": 1.9, "Al190–O211": 1.9, "O201–In271": 2.46, "O212–In271": 2.04, "O220–In271": 2.16, "O251–In271": 1.99}, "broken_bonds_angstrom": {"Ga9–O97": 2.77, "In39–O72": 3.04, "Zn46–O136": 2.56, "O124–Al152": 2.64, "Al145–O211": 2.69, "Al162–O212": 2.86, "Al165–O251": 2.82}, "largest_move_of_a_host_atom_angstrom": {"within 5 Å": 0.94, "beyond": 0.49}, "included_correction_for_periodic_images_eV": 0.76, "near_atoms_angstrom": {"In271": [0.47, -0.16, 0.43], "O220": [0.29, -1.21, -1.46], "O212": [0.23, 1.86, 0.52], "O251": [-0.81, -0.39, 1.94], "O107": [2.42, -0.05, -0.11], "O228": [1.4, 1.42, -1.94], "Al188": [1.94, -0.42, -2.04], "O71": [-2.82, 0.58, 0.15], "O201": [1.43, -2.4, 0.81], "Al167": [0.53, -2.85, -0.64], "Al156": [0.4, 2.75, -1.06], "Al183": [-1.04, -0.98, -2.71], "O234": [-1.01, -2.92, 0.16], "Al159": [-2.58, -0.68, 1.57], "Al165": [-0.11, 2.34, 2.15], "O79": [-1.57, 2.58, -1.1], "O205": [-0.89, 0.69, -3.13], "Al187": [-0.17, -0.41, 3.6], "Al190": [3.17, -1.85, 0.23], "Al144": [3.52, 0.66, 1.23], "O97": [0.39, 1.34, 3.56], "O124": [3.22, -1.11, 1.9], "Al170": [2.18, 1.65, 3.84], "O92": [-1.4, -0.28, 4.86], "Al173": [4.57, -1.16, 2.98], "Al185": [-3.79, -2.49, 3.47], "Al143": [-3.25, 0.31, 4.74], "O89": [-2.24, 2.53, 4.9], "Ga9": [-0.95, 1.42, 5.99], "O136": [-3.86, -1.42, 4.86], "O114": [-1.32, -3.72, 5.41], "Zn46": [-1.78, -2.02, 6.23], "O128": [0.08, 0.31, 7.05], "O93": [0.03, 2.96, 6.46], "O96": [-2.87, 0.91, 6.51], "O117": [1.04, -1.21, -7.82], "O77": [-0.25, -2.65, 7.71], "Zn55": [-5.47, -1.69, 5.97], "O65": [-3.23, -1.98, 7.57], "O70": [-1.05, -0.54, -9.71], "O102": [0.7, -3.88, -9.14], "In39": [0.32, -2.08, -10.04], "O218": [1.92, -1.14, -10.88], "Ga2": [0.96, -5.32, -10.34], "O261": [-0.55, -1.83, -12.02], "O72": [1.14, -4.33, -11.91], "In21": [-0.27, -5.01, 11.93], "Ga1": [2.85, -4.0, -12.51]}}, "higher_forms_without_the_electronic_search": {"r²SCAN": [{"eV_higher": 0.16, "net_spin_moment_mu_B": 0, "new_bonds_angstrom": {"Ga9–O96": 2.07, "O82–Al176": 2.1, "O107–In271": 2.08, "O139–Al141": 2.14, "O212–In271": 2.08, "O220–In271": 2.23, "O228–In271": 2.27, "O251–In271": 2.04}, "broken_bonds_angstrom": {"Ga9–O97": 2.82, "O82–Al149": 2.76, "O107–Al188": 2.52, "Al162–O212": 2.73, "Al165–O251": 2.84, "Al176–O228": 2.32}}, {"eV_higher": 0.5, "net_spin_moment_mu_B": 0, "new_bonds_angstrom": {"Ga9–O96": 2.12, "O71–In271": 2.24, "O124–Al144": 1.91, "Al162–O239": 1.91, "O205–In271": 2.23, "O212–In271": 2.03, "O220–In271": 2.17, "O251–In271": 2.12}, "broken_bonds_angstrom": {"Ga9–O97": 2.66, "O124–Al152": 2.68, "Al162–O212": 2.9, "Al165–O251": 2.8, "Al171–O205": 2.88}}]}}, {"charge": "+2", "formation_energy_eV": {"HSE06": -3.85, "HISS": -5.09, "r²SCAN": -2.41}, "in_HSE06": {"net_spin_moment_mu_B": 1, "atoms": [{"atom": "In271", "bonds_angstrom": {"O251": 2.126, "O107": 2.179, "O212": 2.294, "O228": 2.401, "O220": 2.467}, "iao_charge": 0.98}, {"atom": "Ga9", "bonds_angstrom": {"O128": 1.845, "O93": 1.866, "O92": 1.996, "O96": 2.091, "O89": 2.164}, "iao_charge": 1.06, "iao_charge_in_the_clean_stack": 1.07}, {"atom": "O97", "bonds_angstrom": {"Al170": 1.808, "Al165": 1.819, "Al187": 1.854}, "bond_angles_degrees": [107.7, 115.3, 118.4], "iao_charge": -0.88, "iao_charge_in_the_clean_stack": -0.84}, {"atom": "O82", "bonds_angstrom": {"Al172": 1.883, "Al171": 1.975, "Al153": 2.015, "Al176": 2.114}, "bond_angles_degrees": [86.7, 88.3, 96.1, 96.2, 97.2, 174.4], "iao_charge": -0.87, "iao_charge_in_the_clean_stack": -0.87}, {"atom": "Al149", "bonds_angstrom": {"O105": 1.726, "O130": 1.753, "O204": 1.756, "O134": 1.793}, "bond_angles_degrees": [91.8, 100.0, 106.0, 116.1, 119.8, 122.2], "iao_charge": 1.31, "iao_charge_in_the_clean_stack": 1.29}, {"atom": "O107", "bonds_angstrom": {"Al144": 1.742, "Al190": 1.848, "In271": 2.179}, "bond_angles_degrees": [112.0, 118.3, 119.8], "iao_charge": -0.85, "iao_charge_in_the_clean_stack": -0.9}, {"atom": "Al188", "bonds_angstrom": {"O200": 1.822, "O229": 1.851, "O221": 1.861, "O228": 1.872, "O220": 1.885}, "iao_charge": 1.28, "iao_charge_in_the_clean_stack": 1.31}, {"atom": "Al165", "bonds_angstrom": {"O244": 1.76, "O212": 1.774, "O222": 1.794, "O97": 1.819}, "bond_angles_degrees": [90.6, 98.0, 111.2, 113.8, 115.2, 123.8], "iao_charge": 1.34, "iao_charge_in_the_clean_stack": 1.35}], "new_bonds_angstrom": {"Ga9–O96": 2.09, "O82–Al176": 2.11, "O107–In271": 2.18, "O212–In271": 2.29, "O220–In271": 2.47, "O228–In271": 2.4, "O251–In271": 2.13}, "broken_bonds_angstrom": {"Ga9–O97": 2.7, "O82–Al149": 2.68, "O107–Al188": 2.39, "Al165–O251": 2.69}, "largest_move_of_a_host_atom_angstrom": {"within 5 Å": 0.46, "beyond": 0.46}, "hirshfeld_spins": {"In271": 0.46, "O251": 0.1, "O220": 0.08}, "hyperfine_couplings_MHz": [{"atom": "In271", "isotope": "In-115", "isotropic": 11318.9, "principal_values": [11255.5, 11271.0, 11430.2]}, {"atom": "O251", "isotope": "O-17", "isotropic": -150.4, "principal_values": [-183.8, -133.9, -133.6]}, {"atom": "O220", "isotope": "O-17", "isotropic": -76.7, "principal_values": [-103.7, -63.3, -63.2]}, {"atom": "O228", "isotope": "O-17", "isotropic": -42.7, "principal_values": [-58.7, -34.7, -34.6]}], "localised_orbitals": [{"eV": 2.41, "spin": "up", "filling": 1.0, "share_on_the_near_atoms": 0.89, "largest_shares": {"In271": 0.44, "O251": 0.11, "O220": 0.1}}, {"eV": 4.15, "spin": "down", "filling": 0.0, "share_on_the_near_atoms": 0.67, "largest_shares": {"In271": 0.32, "O251": 0.08, "O220": 0.06}}], "included_correction_for_periodic_images_eV": 0.29, "near_atoms_angstrom": {"In271": [0.24, 0.15, 0.08], "O251": [-0.82, -0.18, 1.89], "O220": [0.34, -1.52, -1.73], "O107": [2.37, -0.25, 0.2], "O212": [0.71, 2.34, 0.59], "O228": [1.27, 1.16, -1.83], "Al188": [1.92, -0.57, -2.13], "Al159": [-2.53, -0.69, 1.52], "O79": [-1.52, 2.45, -1.04], "O71": [-3.04, 0.53, 0.14], "Al183": [-1.15, -1.11, -2.65], "Al156": [0.43, 2.83, -1.2], "Al167": [0.46, -3.0, -0.72], "O201": [1.39, -2.74, 0.72], "O234": [-1.03, -3.02, 0.13], "Al165": [-0.11, 2.4, 2.16], "O205": [-0.91, 0.55, -3.16], "Al187": [-0.22, -0.37, 3.54], "Al190": [2.97, -2.0, 0.35], "Al144": [3.38, 0.85, 1.1], "O244": [-1.84, 2.67, 1.97], "O200": [2.85, -2.02, -1.53], "O97": [0.37, 1.38, 3.59], "Al171": [0.86, 1.36, -3.74], "Al176": [3.17, 2.07, -1.88], "O221": [3.56, 0.3, -2.27], "O229": [1.55, -0.38, -3.93], "O222": [0.81, 3.88, 2.59], "Al170": [2.12, 1.7, 3.93], "O92": [-1.45, -0.17, 4.81], "O82": [2.71, 2.01, -3.94], "Al172": [3.48, 0.33, -4.3], "O134": [0.5, 1.59, -5.54], "O89": [-2.45, 2.42, 4.74], "Ga9": [-0.97, 1.4, 5.93], "O204": [3.02, 0.39, -6.02], "Al153": [4.53, 2.84, -4.24], "Al149": [2.0, 1.73, -6.51], "O128": [0.06, 0.33, 7.03], "O93": [-0.12, 2.99, 6.41], "O96": [-2.94, 0.99, 6.5], "O105": [2.61, 3.33, -6.72], "O130": [1.94, 1.47, -8.24]}}, "change of HSE06's formation energy in a cell of twice the area, eV": 0.1, "higher_forms_without_the_electronic_search": {"r²SCAN": [{"eV_higher": 0.04, "net_spin_moment_mu_B": 1, "new_bonds_angstrom": {"O82–Al176": 2.14, "O107–In271": 2.17, "O212–In271": 2.29, "O220–In271": 2.46, "O228–In271": 2.38, "O251–In271": 2.17}, "broken_bonds_angstrom": {"O82–Al149": 2.68, "O107–Al188": 2.39, "Al165–O251": 2.4}}]}}, {"charge": "+1", "formation_energy_eV": {"HSE06": -0.73, "HISS": -1.25, "r²SCAN": -0.15}, "in_HSE06": {"net_spin_moment_mu_B": 0, "atoms": [{"atom": "In271", "bonds_angstrom": {"O251": 2.308, "O107": 2.394}, "bond_angles_degrees": [109.7], "iao_charge": 0.66}, {"atom": "O82", "bonds_angstrom": {"Al172": 1.887, "Al171": 1.972, "Al153": 1.973, "Al176": 2.223}, "bond_angles_degrees": [86.0, 89.3, 92.5, 94.6, 95.2, 175.3], "iao_charge": -0.87, "iao_charge_in_the_clean_stack": -0.87}, {"atom": "Al149", "bonds_angstrom": {"O105": 1.73, "O204": 1.756, "O130": 1.763, "O134": 1.795}, "bond_angles_degrees": [91.0, 98.9, 106.8, 116.5, 118.0, 123.9], "iao_charge": 1.31, "iao_charge_in_the_clean_stack": 1.29}], "new_bonds_angstrom": {"O82–Al176": 2.22, "O107–In271": 2.39, "O251–In271": 2.31}, "broken_bonds_angstrom": {"O82–Al149": 2.58}, "largest_move_of_a_host_atom_angstrom": {"within 5 Å": 0.38, "beyond": 0.24}, "localised_orbitals": [{"eV": 2.16, "spin": "both", "filling": 1.0, "share_on_the_near_atoms": 0.9, "largest_shares": {"In271": 0.44, "O251": 0.11, "O220": 0.09}}], "included_correction_for_periodic_images_eV": 0.09, "near_atoms_angstrom": {"In271": [0.0, 0.0, 0.0], "O251": [-0.83, 0.25, 2.14], "O107": [2.37, -0.32, 0.09], "O220": [0.39, -1.67, -1.88], "O228": [1.3, 1.16, -1.86], "O212": [0.69, 2.39, 0.6], "Al188": [1.93, -0.59, -2.06], "Al159": [-2.47, -0.58, 1.51], "Al156": [0.43, 2.8, -1.18], "Al165": [-0.18, 2.15, 2.18], "O79": [-1.55, 2.46, -1.04], "Al183": [-1.14, -1.17, -2.67], "O71": [-3.1, 0.58, 0.15], "Al167": [0.48, -3.07, -0.77], "O201": [1.4, -2.83, 0.68], "O234": [-1.01, -3.13, 0.1], "O205": [-0.9, 0.5, -3.14], "Al171": [0.88, 1.33, -3.73], "Al176": [3.15, 2.02, -1.83], "O82": [2.72, 2.0, -4.01], "Al172": [3.47, 0.3, -4.3], "O134": [0.49, 1.54, -5.53], "O204": [3.04, 0.36, -6.03], "Al153": [4.5, 2.81, -4.23], "Al149": [2.01, 1.71, -6.47], "O105": [2.6, 3.33, -6.71], "O130": [1.95, 1.45, -8.21]}}, "change of HSE06's formation energy in a cell of twice the area, eV": 0.02}], "charges_tried_and_not_held": {"r²SCAN": {"0": "an electron lay in the stack's own empty states, wholly or in part"}}, "agreement_of_the_functionals": {"formation_energies_of_one_sign": "3 of 3"}, "run_times": ["r²SCAN relaxation in our DFT code (270 atoms): 71 s on 16 vCPUs (AMD EPYC).", "search of the defect's forms with the learned potential PET-MAD, 2 runs (271 atoms): 372 to 693 s each on 16 vCPUs (AMD EPYC).", "r²SCAN single point with a search for lower states in our DFT code (270 atoms): 135 s on 16 vCPUs (AMD EPYC).", "r²SCAN rough single points on the proposed forms in our DFT code, 8 runs (271 atoms): 149 to 195 s each on 16 vCPUs (AMD EPYC 9755, Intel Xeon 6975P-C).", "r²SCAN relaxation in our DFT code, 19 runs (270 to 271 atoms): 14 to 27 s each on one H100.", "relaxations with a learned potential, and not DFT, 6 runs (271 atoms): 9 to 21 s each on one shared H100.", "r²SCAN single point with a search for lower states in our DFT code, 4 runs (271 atoms): 14 to 18 s each on one H100.", "HSE06 relaxation in our DFT code (270 atoms): 19 s on one H200.", "HSE06 single point with a search for lower states in our DFT code (270 atoms): 35 s on one H200.", "HSE06 relaxation in our DFT code, 6 runs (271 to 541 atoms): 17 to 95 s each on one H100.", "HSE06 single point with a search for lower states in our DFT code, 5 runs (271 atoms): 38 to 60 s each on one H100.", "HISS single point with a search for lower states in our DFT code, 4 runs (270 to 271 atoms): 51 to 63 s each on one H100.", "TASK single point with a search for lower states in our DFT code, 3 runs (271 atoms): 13 to 20 s each on one H100.", "TASK single point with a search for lower states in our DFT code (270 atoms): 129 s on 16 vCPUs (AMD EPYC).", "HSE06 relaxation in our DFT code (540 atoms): 555 s on 60 vCPUs (Intel Xeon)."]}